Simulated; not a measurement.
{"formula": "HfAgGa", "space_group": "P-6m2", "property": "relaxed structure and formation energy", "method": {"name": "r²SCAN", "program": "dft", "known_error": "On alloys and other crystals with few anions or none in our tests, it missed measured formation enthalpies by 0.05 eV per atom and volumes by 1.5% on average. Its competing phases and elements may have used any of our builds. Put on one zero, their energies agreed within 0.13 meV per atom in nine of ten, but about one magnetic run in fifty ended in another state."}, "notes": ["A learned potential took the relaxation's first steps, and DFT finished it. No distortion of lower symmetry was looked for, except any that an order of spins or orbitals brings, so the crystal may be unstable against one.", "The values with spin–orbit coupling rest on a further run, with no atom moved. All the others leave it out.", "The hull is built from a list of measured and predicted phases of these elements, in the same method. Most of those were relaxed by a learned potential and then loosely by DFT, which in a few left the potential's cell as it was.", "In our tests the cohesive energies of 22 transition metals missed by 0.4 eV per atom on average, and a compound carries its elements' errors in proportion.", "The states at the Fermi level are averaged over about 0.1 eV.", "The formation energy is relative to hcp Hf, fcc Ag and α-Ga."], "caution": "Some of these results are doubtful; see the notes after them.", "values": {"formation_energy_eV_per_atom": -0.264, "energy_above_hull_meV_per_atom": 139, "cohesive_energy_eV_per_atom": 4.29, "band_gap_eV": 0.0, "states_at_fermi_level_per_eV_per_atom": 0.47, "unenhanced_sommerfeld_coefficient_mJ_per_K2_per_mol_of_atoms": 1.12, "density_g_per_cm3": 11.06, "volume_Å3_per_atom": 17.81, "magnetic_order": "none", "formation_energy_with_spin_orbit_eV_per_atom": -0.264, "band_gap_with_spin_orbit_eV": 0.0, "states_at_fermi_level_with_spin_orbit_per_eV_per_atom": 0.47, "dimensions_of_bonding": 3, "is_polar": false, "nearest_neighbours_Å": {"Ag–Ga": 2.58, "Hf–Ag": 3.01}, "neighbours": {"Hf": "6 Ag at 3.01 Å, 6 Ga at 3.01 Å and 2 Hf at 3.08 Å", "Ag": "3 Ga at 2.58 Å, 6 Hf at 3.01 Å and 2 Ag at 3.08 Å", "Ga": "3 Ag at 2.58 Å, 6 Hf at 3.01 Å and 2 Ga at 3.08 Å"}, "lowest_mixture_of_other_formulas": [{"formula": "HfGa", "space_group": "I4_1/amd", "share_of_atoms": 0.667, "formation_energy_eV_per_atom": -0.604, "structure_is_by_analogy": true}, {"formula": "Ag", "share_of_atoms": 0.333}], "energy_above_that_mixture_meV_per_atom": 139}, "structure": {"cell": {"a": 4.474, "c": 3.084}, "sites": [["Hf", "1a", 0, 0, 0], ["Ag", "1d", "1/3", "2/3", 0.5], ["Ga", "1f", "2/3", "1/3", 0.5]], "relaxed_in": "r²SCAN", "before_relaxation": {"source": "a calculated one from the Alexandria database", "space_group": "P-6m2", "cell": {"a": 4.527, "c": 3.076}, "sites": [["Hf", "1a", 0, 0, 0], ["Ag", "1d", "1/3", "2/3", 0.5], ["Ga", "1f", "2/3", "1/3", 0.5]]}}, "notes_on_the_results": {"notes": ["The HfGa in the mixture lies 29 meV per atom below a measured form, which is in space group Pbcm (COD 1522450).", "Learned potentials relaxed some other structures of this formula and put them higher, and DFT didn't calculate them, so one may still be lower. The nearest is in space group P6_3/mmc, and is estimated to lie about 20 meV per atom higher.", "The relaxed crystal is itself among the listed phases, one built by analogy with a form of HfAuGa.", "No lower state came from starting with parallel or opposed spins."]}, "run_times": {"relaxation_and_ground_state": ["The learned potential PET-MAD, first guess at the structure, which DFT may not use (3 atoms): 12 s on 4 vCPUs (AMD EPYC).", "r²SCAN single point, 9 runs: from 7 s (3 atoms, 175 k-points, spin-polarised) to 29 s (6 atoms, 352 k-points, spin-polarised, light settings) on 4 vCPUs, summing to 2.1 min.", "r²SCAN relaxation (3 atoms, 972 k-points, 5 steps): 24 s on 4 vCPUs (Intel Xeon).", "r²SCAN relaxation (3 atoms, 4,725 k-points, 5 steps): 7 s on 16 vCPUs (AMD EPYC).", "r²SCAN single point with band energies (3 atoms, 1,053 k-points, bands at 317 k-points): 19 s on 4 vCPUs (Intel Xeon).", "r²SCAN single point with density of states (3 atoms, 3,211 k-points): 24 s on 4 vCPUs (Intel Xeon).", "r²SCAN+SOC single point with density of states (3 atoms, 3,211 k-points): 14 s on 16 vCPUs (Intel Xeon).", "Together these used 19 vCPU-minutes."]}}